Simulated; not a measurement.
{"fragment": "CH3N(CH2)CH2", "formula": "C3H7N", "face": "θ-CuAl₂(101)", "about": "Part of a network of reactions for the thermal atomic layer deposition of CuAl2 on itself. The slab was cut from the crystal at rev-vdW-DF2's lattice (a = 6.044, c = 4.870 Å), and is 6.3 Å thick, with its lowest 42% of atoms held and Al and Cu outermost. In rev-vdW-DF2 its surface energy is 20% above that of the lowest face that was tried, (001), at chemical potentials midway between those of the film's equilibria with its two neighbouring solids. In rev-vdW-DF2's tests of this slab with Cl, CO and an adatom, a finer k-mesh than the energies' moved an energy of adsorption by up to 0.03 eV (2.5%), a wider cell (where the site was the same) by 0.01 eV (1.1%), and more held layers by 0.11 eV (10.4%), where the percentages are of those energies' mean size. By rev-vdW-DF2's static energies this ending would take up more Al even at the film's Al-poor limit, so a lone fragment here binds to a face that would probably be partly covered. The film is taken to be this form of the crystal, though it may grow in another, or be amorphous.", "method": "Plane-wave PAW DFT. rev-vdW-DF2 made the structures and vibrations, from starts that learned potentials proposed, and r²SCAN+rVV10, optB88-vdW and RPBE are single points on those structures. optB88-vdW is close kin to rev-vdW-DF2, so their agreement shows little, and RPBE has no dispersion, so it binds large fragments too weakly. A star marks what is adsorbed. Each fragment is alone in its cell on a clean face, where a film that grows is crowded and rough. Energies are electronic, with no zero-point energy unless they say so. The slab is Al48Cu24, with its lowest 30 atoms held, in a cell of 1.41 nm² by 22.5 Å, with a dipole correction. Its k-mesh is 2×2 shifted for structures and 3×3 shifted for energies, which are extrapolated from a Gaussian smearing of 0.2 eV. Each energy had a search for lower electronic states. rev-vdW-DF2's also tested for a magnet, and the other methods have spin only where it found one. Free molecules and solids were relaxed in rev-vdW-DF2 too, in cells and meshes of their own, and each method has one cutoff for them and the slab. Atoms count as bonded within 1.22 times the sum of their covalent radii plus 0.1 Å, and hollows of different stacking aren't told apart. Wavenumbers are with the slab held still, so by the reduced mass the stretch of a bond to one of its atoms is too low, by up to about half where that atom is much the lighter.", "search": "The learned potential PET-MAD relaxed 112 starts, which were made by docking it at random sites. It then tried 64 changes to the lowest. Another learned potential relaxed 144 more starts. DFT relaxed 5 of the proposed structures.", "known_errors": ["Against 9 binding energies of H, O and small molecules on Ru, Rh and Ir, derived from measurements, the mean absolute error was 0.33 eV (29% of the mean size) in rev-vdW-DF2, 0.49 (43%) in r²SCAN+rVV10, 0.33 (29%) in optB88-vdW and 0.29 (25%) in RPBE. In rev-vdW-DF2, all of them were too strong. RPBE's error is mostly that of NH₃ and two alkanes, which it binds too weakly or not at all. In rev-vdW-DF2, 7 differences between them of over 0.2 eV (0.61 on average) were 25% off, and 100% had the right sign. So rev-vdW-DF2 missed our pass mark (0.2 eV and 25%, with differences under 50% off and 85% right in sign). Trends between faces are barely tested. No measured case had a halogen, a precursor or a large ligand, or was on Mo or a compound.", "A random 75 early fragments were searched again, about three times as hard and from another seed. In rev-vdW-DF2 that found a state over 0.1 eV lower (3% of a mean formation energy) in 6 of them, by at most 0.8 eV. The larger ones among them had had about 50 to 65 starts on PET-MAD, where later ones have 112."], "first_starts_that_became_something_else_on_PET-MAD": {"cyclo[CH2CH2N(CH3)]*": 1}, "formation_energy_eV": {"reaction": "3 CH4(g) + NH3(g) → CH3N(CH2)CH2* + 4 H2(g)", "rev-vdW-DF2": 2.9, "r²SCAN+rVV10": 3.25, "optB88-vdW": 2.82, "RPBE": 4.32, "range": "1.50 eV, 45% of their mean size (0.43 eV without RPBE)", "signs": "agree"}, "in_rev-vdW-DF2": {"bonded": "C to 1 Al and 1 Cu; N to 1 Al; C to 1 Al", "bonds_to_the_slab_Å": {"C1–Cu(s)": [2.02], "C1–Al(s)": [2.53], "N4–Al(s)": [1.98], "C5–Al(s)": [2.06]}, "own_bonds_Å": {"C1–N4": 1.5, "N4–C5": 1.49, "N4–C8": 1.48}, "bader_charge_e": -1.19, "bader_charges_e": {"C1": -0.02, "N4": -1.18, "C5": -0.32, "C8": 0.29}, "work_function_eV": {"clean": 4.6, "with_it": 4.14}, "d_band_centre_of_the_bonded_atoms_when_clean_eV": -3.3, "largest_move_of_a_slab_atom_Å": 0.5, "poses_and_their_eV_above_it_on_the_structures_mesh": [["C to 1 Cu; N to 1 Al; C to 1 Al", -0.03], ["C to 1 Al and 1 Cu; N to 1 Al; C to 1 Al", 0.0], ["C to 1 Al; N to 1 Al; C to 1 Cu", 0.05], ["C to 1 Al (×2); N to 1 Cu", 0.06], ["C to 1 Cu; N to 1 Al; C to 1 Al", 0.11]], "structure_Å": "C1 0.00 0.00 1.55; H2 -1.09 -0.08 1.72; H3 0.51 -0.60 2.32; N4 0.40 1.44 1.71; C5 1.89 1.53 1.65; H6 2.31 0.86 2.42; H7 2.18 2.56 1.90; C8 -0.15 2.07 2.92; H9 0.24 1.55 3.81; H10 -1.25 2.00 2.91; H11 0.14 3.13 2.96; Cu(s) 0.63 -0.66 -0.25; Al(s) -0.35 1.91 -0.06; Al(s) 2.65 1.10 -0.22"}, "run_times": ["a search for a fragment's poses with the learned potential PET-MAD (83 atoms): 346 s on 16 vCPUs (Intel Xeon).", "relaxations with a learned potential, and not DFT (83 atoms): 33 s on one shared H100.", "rev-vdW-DF2 relaxation of a slab, 6 runs (72 to 83 atoms): 53 to 169 s each on 16 vCPUs (AMD EPYC, Intel Xeon).", "rev-vdW-DF2 single point on a slab, with a search for lower electronic states, 4 runs (72 to 83 atoms): 18 to 429 s each on 16 vCPUs (AMD EPYC, Intel Xeon).", "r²SCAN+rVV10 single point on a slab, with a search for lower electronic states, 2 runs (72 to 83 atoms): 148 to 152 s each on 16 vCPUs (AMD EPYC, Intel Xeon).", "optB88-vdW single point on a slab, with a search for lower electronic states, 2 runs (72 to 83 atoms): 28 to 33 s each on 16 vCPUs (AMD EPYC).", "RPBE single point on a slab, with a search for lower electronic states, 2 runs (72 to 83 atoms): 21 to 83 s each on 16 vCPUs (AMD EPYC, Intel Xeon).", "rev-vdW-DF2 force constants of an adsorbate by finite differences in the DFT code, 2 runs (83 atoms): 395 to 1,216 s each on 16 vCPUs (AMD EPYC, Intel Xeon)."]}